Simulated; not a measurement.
{"formula": "RhIrCuSn", "space_group": "F-43m", "property": "Mössbauer parameters", "of": {"nucleus": "193Ir"}, "method": {"name": "r²SCAN", "program": "dft", "known_error": "In our tests its isomer shifts missed 7 measured ones by 0.12 mm/s on average, of a range of 2.5, but none was in an alloy."}, "notes": ["The parameters are for atoms at rest. They are calculated with harder PAW data than usual. Velocities are for the γ ray of 73 keV.", "The isomer shift is against Ir metal, from the density at the nucleus by a straight line that is fitted to the measured shifts of 7 sites. So few sites make the known error itself unsure, and five of them are complex ions, which we calculated in salts of our own choice.", "The values leave out spin–orbit coupling."], "structure": {"cell": {"a": 6.175}, "sites": [["Rh", "4a", 0, 0, 0], ["Ir", "4b", 0.5, 0.5, 0.5], ["Cu", "4c", 0.25, 0.25, 0.25], ["Sn", "4d", 0.75, 0.75, 0.75]], "relaxed_in": "r²SCAN", "starting_structure": "a calculated one from the Alexandria database"}, "values": {"sites": {"Ir": {"isomer_shift_mm_per_s": -1.39, "quadrupole_splitting_mm_per_s": 0}}}, "ground_state": {"method": "r²SCAN", "program": "dft", "energy_above_hull_meV_per_atom": 42, "magnetic_order": "none"}, "notes_on_the_results": {"notes": ["By Löwdin's projections, Ir's d orbitals hold 8.30 electrons. These counts move charge from anions to cations, so they compare only between sites with like neighbours, and to about 0.03 electron."]}, "run_times": {"this_property": ["r²SCAN single point with electric field gradients, 2 runs (4 atoms, 800 eV cutoff): 45 s (19×19×19 k-mesh) and 1.7 min (26×26×26 k-mesh) on 4 vCPUs (AMD EPYC).", "r²SCAN single point (4 atoms, 15×15×15 k-mesh): 17 s on 4 vCPUs (AMD EPYC).", "Together these used 11 vCPU-minutes."]}}